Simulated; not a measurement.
{"formula": "MgS2O6·6H2O", "space_group": "P-1", "property": "effective masses", "method": {"name": "r²SCAN+rVV10 without spin–orbit coupling or phonons, as the bare bands' conductivity masses, averaged over each edge's carriers at 300 K", "program": "The DFT code and BoltzTraP2 26.3.1"}, "notes": ["A carrier's mass is the harmonic mean over directions.", "The distance to the next band is the least at one k-point, among the states within 0.1 eV of the edge.", "Coordinates of k are in the reciprocal axes of the conventional cell.", "The remaining notes are on the crystal's structure and ground state.", "In a crystal of molecules, the gap in r²SCAN+rVV10 was typically 35 to 45% narrower than by G₀W₀ in our tests."], "caution": "Some of these results are doubtful; see the notes after them.", "structure": {"cell": {"a": 6.362, "b": 6.75, "c": 6.672, "alpha": 101.43, "beta": 95.63, "gamma": 94.6}, "sites": [["Mg", "1a", 0, 0, 0], ["H", "2i", 0.0741, 0.4096, 0.1752], ["H", "2i", 0.1687, 0.6649, 0.8356], ["H", "2i", 0.1969, 0.8438, 0.3007], ["H", "2i", 0.1964, 0.0763, 0.3944], ["H", "2i", 0.3004, 0.1431, 0.8066], ["H", "2i", 0.4018, 0.1576, 0.0308], ["S", "2i", 0.4933, 0.4546, 0.6455], ["O", "2i", 0.0347, 0.7018, 0.8837], ["O", "2i", 0.1325, 0.9662, 0.2834], ["O", "2i", 0.2963, 0.0778, 0.9239], ["O", "2i", 0.2936, 0.5982, 0.2994], ["O", "2i", 0.3291, 0.2831, 0.6026], ["O", "2i", 0.4365, 0.6335, 0.7832]], "relaxed_in": "r²SCAN+rVV10", "starting_structure": "a measured one from the Crystallography Open Database"}, "values": {"electron_mass_mₑ": 1.1, "electron_masses_by_direction_mₑ": {"at 2° from a": 0.87, "at 3° from the normal to the ac plane": 0.96, "at 5° from c": 1.7}, "electron_density_of_states_mass_mₑ": 1.7, "effective_density_of_conduction_states_at_300_K_per_cm3": 5.5e+19, "conduction_bottom_at": "near k = (0.03, 0.13, −0.27)", "distance_to_the_next_conduction_band_eV": 0.52, "hole_mass_mₑ": 6.2, "hole_masses_by_direction_mₑ": {"at 4° from c": 2.4, "at 6° from the normal to the ac plane": 32, "at 3° from the normal to the bc plane": 42}, "hole_density_of_states_mass_mₑ": 8.8, "effective_density_of_valence_states_at_300_K_per_cm3": 6.6e+20, "valence_top_at": "zone-boundary point k = (0.5, 0.5, −0.5)", "distance_to_the_next_valence_band_eV": 0.08}, "ground_state": {"method": "r²SCAN+rVV10", "program": "dft", "energy_above_hull_meV_per_atom": 32, "magnetic_order": "none"}, "notes_on_the_results": {"on_the_method": {"known_error": "We have no test on crystals of molecules or on bands as narrow as its holes', whose masses depend strongly on the functional, and whose real carriers often hop as small polarons."}}, "run_times": {"this_property": ["r²SCAN+rVV10 single point with band energies, 6 runs (27 atoms, 36 k-points): from 6 s (bands at 1 k-point) to 19 s (bands at 320 k-points) on 16 vCPUs (AMD EPYC), summing to 74 s.", "BoltzTraP2, band interpolation and Boltzmann transport (27 atoms, 5 bands, 608 irreducible k-points): 8 s on 4 vCPUs (AMD EPYC).", "Together these used 20 vCPU-minutes."]}}